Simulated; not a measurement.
{"material": "amorphous SiO₂/largely crystalline HfO₂ with an oxide layer of 50% Ho and 50% Lu", "family": "dipole layers between amorphous silica and largely crystalline hafnia", "design": {"dopant": "Lu", "codopant": "Ho", "share": 50}, "added_cations_1e14_per_cm2": {"Ho": 3.63, "Lu": 3.63}, "method": "Learned potentials made this structure. NEP89 quenched the two films, and PET-MAD relaxed them, and then, with every mass set to 25 u, melted the middle of the stack at 5000 K, held it at 3200 K for 4.5 ps, cooled it to 1400 K in 9 ps and then to 100 K, and relaxed it. r²SCAN in our DFT code at 500 eV (PAW, Γ point, dipole correction) then relaxed it for up to 12 steps, towards 0.12 eV/Å. Atoms tagged 0 stayed where the potentials put them, and those tagged 2 moved as one body. The undoped stacks' and crystalline oxides' values were calculated beforehand in our DFT code, with the same PAW files. A threshold shift is the vacuum step of a blank, which is the same stack with a layer of HfO₂, less this stack's. The learned potential is poor for open 4f shells, so it melted Y in place of Ho, and only the DFT relaxation tells the two apart. There Ho is trivalent, with its 4f electrons held in the core, so their levels are left out of the gap.", "check_against_measurements": "This method missed its check: for six elements, differences between mean shifts were 0.32 V off, where 0.25 was allowed and predicting no change gives 0.44. That supports a large change's direction, and not its size. The other quantities are unchecked. No measured shift was compared for Ho. No measured shift was compared for Lu.", "limits": "There is no silicon channel, gate metal or fixed charge, and the layer was put at the interface by hand. The potentials have no explicit long-range electrostatics. PET-MAD's energies favour large dipoles more than r²SCAN's do, so it probably exaggerates differences between layers. The slab's free faces can set its gap. The melt's height is fixed by an assumed volume for each oxide, which the added thickness mostly repeats.", "note": "This is one small glass. Its step scatters from glass to glass by 0.6 to 1.2 V, depending on the layer, so only the mean of many is a prediction. A state's shares are as our DFT code divides it among the atoms, and another division would give other shares.", "caution": "Some of these results are doubtful; see the notes after them.", "zero_of_the_shifts": "The blank only adds HfO₂ to HfO₂, which should shift nothing, yet its vacuum step lies 0.26 ± 0.05 V from that of the stack with no layer, for an unknown cause. So the zero of these shifts is unsure by about that much, and those from the blank were mostly more negative than the measured ones. This layer's mean shift is negative from the blank and positive from the stack with no layer, so the calculation doesn't show which way it moves a threshold.", "threshold_shift_of_all_cells_V": {"mean": -0.219, "standard_error": 0.072, "cells": 128, "mean_from_the_stack_with_no_layer": 0.046}, "r2SCAN": {"vacuum_step_hafnia_less_silica_eV": -2.357, "slab_gap_eV": 4.035, "highest_filled_state_shares": {"Si": 0.01, "O": 0.94, "Hf": 0.01, "Lu": 0.02, "Ho": 0.02}, "lowest_empty_state_shares": {"Si": 0.0, "O": 0.39, "Hf": 0.61, "Lu": 0.0, "Ho": 0.0}, "threshold_shift_V": 0.813, "largest_force_left_eV_per_angstrom": 0.113, "dopants": {"Ho": {"effective_coordination_number": 4.18, "oxygen_bond_angstrom": 2.172, "share_of_its_oxygens_on_Si": 0.5, "share_of_its_oxygens_on_Hf": 0.5}, "Lu": {"effective_coordination_number": 4.95, "oxygen_bond_angstrom": 2.198, "share_of_its_oxygens_on_Si": 0.35, "share_of_its_oxygens_on_Hf": 0.65}}, "Si_O_Si_bridges": 41, "oxygens_on_one_Si": 14, "O_O_bonds": 0}, "structure_from_the_learned_potentials": {"cell_angstrom": [10.5, 10.5, 29.0], "elements": "Si O Si Si Si O O O O Si O O Si O O O O O Si O O Si O O Si Si O Si O Si O O O O Si O O Si O Si O O O Si Si O Si Si Si O Si O O O Si O O O O O O O O Si O O O O O Si O O Hf O Hf O O O O O O Hf O O O Hf Hf O Hf O O Hf Hf Hf O O Hf O Hf O O Hf Hf Hf O Hf O O O Hf O O Hf Hf Hf O O O O O O Hf O O Hf O O O O O O O O O O Hf O O Hf Hf O O O O O O Lu O O Ho Lu Lu Lu O O O O Ho O O Ho O O Ho", "tags": "00001001110001000001110011011001110110111000011011000011100110111100100022121212221221212222211121112112212222112212212112211122222111111211111111111111111111111111", "positions_angstrom": [[8.664, 9.329, 6.249], [10.185, 8.838, 6.188], [7.684, 6.596, 6.102], [7.259, 2.282, 8.528], [8.062, 10.148, 12.523], [2.057, 10.131, 6.17], [5.978, 1.662, 7.734], [8.179, 4.01, 14.429], [9.574, 5.68, 15.562], [2.801, 2.363, 9.144], [9.453, 3.037, 5.255], [3.985, 9.291, 7.645], [4.941, 5.082, 6.275], [8.762, 1.149, 12.414], [10.035, 4.465, 7.504], [1.264, 8.725, 8.234], [8.048, 9.364, 7.769], [1.68, 3.224, 8.301], [7.469, 8.053, 8.568], [4.135, 0.239, 12.061], [3.209, 7.73, 9.59], [2.558, 0.515, 11.612], [6.226, 5.941, 5.759], [8.746, 0.332, 5.639], [5.258, 4.418, 9.236], [8.008, 5.506, 15.116], [8.416, 2.32, 7.413], [8.275, 2.345, 11.347], [4.126, 3.254, 9.367], [5.539, 1.998, 6.188], [4.389, 0.881, 5.918], [4.288, 9.369, 14.451], [0.422, 7.808, 10.48], [7.965, 1.693, 9.881], [3.386, 0.126, 6.959], [2.393, 1.827, 10.633], [0.53, 4.989, 9.956], [2.026, 5.938, 6.123], [6.971, 3.041, 12.007], [5.31, 9.702, 11.592], [6.737, 3.742, 9.005], [6.88, 1.986, 5.266], [7.811, 8.13, 5.501], [4.512, 8.522, 8.946], [0.859, 4.606, 8.418], [9.409, 3.51, 11.314], [10.274, 4.893, 11.399], [1.22, 8.806, 6.612], [3.332, 8.156, 15.09], [5.357, 5.337, 10.533], [9.922, 4.499, 5.875], [8.8, 5.603, 5.48], [1.813, 5.718, 7.724], [5.887, 7.891, 8.428], [9.39, 7.758, 11.021], [4.466, 6.974, 15.115], [7.436, 9.845, 13.981], [4.932, 5.23, 7.879], [3.539, 5.602, 5.657], [1.749, 0.654, 12.994], [0.68, 5.038, 12.702], [0.9, 5.006, 5.359], [4.999, 9.571, 10.03], [1.74, 8.49, 9.752], [8.142, 8.017, 10.016], [9.113, 8.935, 12.135], [4.967, 3.49, 5.964], [1.839, 7.519, 5.87], [2.033, 9.783, 10.672], [8.409, 1.913, 5.842], [7.998, 6.759, 7.716], [3.024, 1.074, 8.203], [6.138, 5.284, 22.219], [7.249, 3.534, 21.928], [4.54, 0.056, 19.725], [9.97, 0.032, 21.731], [8.63, 1.842, 19.69], [7.58, 1.785, 23.742], [6.946, 5.368, 16.342], [4.771, 1.782, 23.694], [9.97, 3.527, 21.727], [3.473, 0.032, 23.318], [2.81, 9.046, 16.38], [2.001, 0.031, 21.926], [7.251, 0.037, 21.929], [6.119, 8.226, 14.385], [0.886, 1.782, 22.208], [5.842, 5.261, 20.089], [0.888, 8.782, 22.21], [2.329, 8.783, 23.74], [2.328, 1.784, 23.734], [8.725, 3.532, 23.316], [0.887, 5.28, 22.209], [9.778, 3.567, 19.614], [8.274, 7.28, 18.411], [7.395, 6.609, 14.06], [6.138, 8.786, 22.217], [5.947, 8.836, 20.025], [9.867, 6.865, 19.595], [8.4, 3.673, 18.02], [4.722, 0.035, 21.735], [4.404, 6.961, 19.603], [1.981, 5.259, 18.126], [8.725, 0.034, 23.317], [7.582, 5.283, 23.745], [1.738, 1.935, 17.812], [10.023, 1.783, 23.687], [4.772, 5.283, 23.693], [2.0, 7.032, 21.927], [6.135, 1.785, 22.218], [5.693, 0.231, 18.06], [3.167, 3.565, 17.851], [3.474, 7.031, 23.319], [3.471, 3.532, 23.318], [9.933, 0.178, 19.58], [9.968, 7.031, 21.727], [4.771, 8.782, 23.69], [2.314, 5.117, 15.966], [2.328, 5.282, 23.739], [5.857, 3.562, 18.124], [5.829, 1.804, 20.097], [8.727, 7.032, 23.318], [7.581, 8.788, 23.744], [0.82, 0.064, 18.11], [4.42, 3.442, 19.544], [3.326, 5.173, 19.797], [4.72, 7.032, 21.734], [10.023, 5.28, 23.684], [4.72, 3.532, 21.735], [2.0, 3.534, 21.922], [10.023, 8.777, 23.686], [0.484, 3.633, 17.905], [3.293, 1.554, 19.307], [3.374, 8.904, 19.626], [0.64, 1.884, 19.992], [6.9, 8.756, 18.149], [0.662, 5.233, 20.026], [7.25, 7.036, 21.934], [7.176, 1.863, 18.251], [7.112, 5.363, 18.456], [3.134, 6.886, 18.029], [0.266, 8.749, 20.006], [6.337, 8.956, 16.252], [8.599, 5.259, 19.904], [5.015, 2.362, 15.505], [6.77, 10.417, 11.581], [4.528, 4.521, 15.793], [5.443, 4.409, 13.892], [2.787, 1.121, 16.356], [4.734, 0.315, 16.079], [0.983, 5.932, 14.575], [9.397, 3.208, 16.173], [1.812, 8.598, 18.212], [9.159, 6.183, 11.498], [0.349, 1.751, 16.031], [0.552, 6.839, 17.989], [7.691, 1.84, 16.299], [6.656, 2.48, 14.194], [5.772, 6.952, 18.172], [5.56, 8.307, 12.4], [6.529, 5.215, 12.256], [1.92, 7.823, 14.366], [8.315, 10.173, 18.488], [1.392, 0.188, 15.01]]}, "structure_after_r2SCAN": {"cell_angstrom": [10.5, 10.5, 29.0], "elements": "Si O Si Si Si O O O O Si O O Si O O O O O Si O O Si O O Si Si O Si O Si O O O O Si O O Si O Si O O O Si Si O Si Si Si O Si O O O Si O O O O O O O O Si O O O O O Si O O Hf O Hf O O O O O O Hf O O O Hf Hf O Hf O O Hf Hf Hf O O Hf O Hf O O Hf Hf Hf O Hf O O O Hf O O Hf Hf Hf O O O O O O Hf O O Hf O O O O O O O O O O Hf O O Hf Hf O O O O O O Lu O O Ho Lu Lu Lu O O O O Ho O O Ho O O Ho", "tags": "00001001110001000001110011011001110110111000011011000011100110111100100022121212221221212222211121112112212222112212212112211122222111111211111111111111111111111111", "positions_angstrom": [[8.664, 9.329, 6.249], [10.185, 8.838, 6.188], [7.684, 6.596, 6.102], [7.259, 2.282, 8.528], [8.057, 10.197, 12.464], [2.057, 10.131, 6.17], [5.978, 1.662, 7.734], [8.213, 4.149, 14.289], [9.562, 5.832, 15.462], [2.804, 2.371, 9.131], [9.453, 3.037, 5.255], [3.985, 9.291, 7.645], [4.941, 5.082, 6.275], [8.77, 1.19, 12.387], [10.035, 4.465, 7.504], [1.264, 8.725, 8.234], [8.048, 9.364, 7.769], [1.68, 3.224, 8.301], [7.469, 8.053, 8.568], [4.158, 0.338, 11.99], [3.214, 7.744, 9.612], [2.565, 0.56, 11.582], [6.226, 5.941, 5.759], [8.746, 0.332, 5.639], [5.256, 4.42, 9.233], [8.013, 5.638, 14.974], [8.416, 2.32, 7.413], [8.3, 2.373, 11.305], [4.134, 3.252, 9.367], [5.539, 1.998, 6.188], [4.389, 0.881, 5.918], [4.283, 9.469, 14.33], [0.425, 7.833, 10.482], [8.006, 1.697, 9.857], [3.386, 0.126, 6.959], [2.359, 1.864, 10.614], [0.543, 5.024, 9.945], [2.026, 5.938, 6.123], [6.99, 3.08, 11.936], [5.314, 9.791, 11.515], [6.739, 3.74, 9.015], [6.88, 1.986, 5.266], [7.811, 8.13, 5.501], [4.512, 8.522, 8.946], [0.859, 4.606, 8.418], [9.431, 3.536, 11.286], [10.29, 4.915, 11.377], [1.22, 8.806, 6.612], [3.309, 8.274, 14.942], [5.358, 5.37, 10.509], [9.922, 4.499, 5.875], [8.8, 5.603, 5.48], [1.813, 5.718, 7.724], [5.887, 7.891, 8.428], [9.394, 7.781, 11.01], [4.43, 7.075, 15.005], [7.398, 9.912, 13.91], [4.932, 5.23, 7.879], [3.539, 5.602, 5.657], [1.777, 0.699, 12.971], [0.7, 5.038, 12.676], [0.9, 5.006, 5.359], [4.991, 9.636, 9.969], [1.748, 8.514, 9.753], [8.133, 8.005, 10.02], [9.107, 8.974, 12.106], [4.967, 3.49, 5.964], [1.839, 7.519, 5.87], [2.036, 9.809, 10.67], [8.409, 1.913, 5.842], [7.998, 6.759, 7.716], [3.024, 1.074, 8.203], [6.102, 5.456, 22.051], [7.214, 3.706, 21.76], [4.54, 0.228, 19.555], [9.935, 0.204, 21.563], [8.622, 2.006, 19.503], [7.544, 1.957, 23.574], [6.934, 5.526, 16.188], [4.736, 1.953, 23.526], [9.934, 3.699, 21.558], [3.438, 0.203, 23.149], [2.745, 9.178, 16.209], [1.966, 0.202, 21.757], [7.215, 0.208, 21.761], [6.098, 8.291, 14.271], [0.85, 1.953, 22.04], [5.828, 5.42, 19.927], [0.852, 8.953, 22.042], [2.294, 8.954, 23.572], [2.293, 1.956, 23.565], [8.69, 3.703, 23.147], [0.852, 5.452, 22.04], [9.766, 3.737, 19.446], [8.263, 7.446, 18.256], [7.408, 6.72, 13.903], [6.103, 8.957, 22.049], [5.942, 9.018, 19.868], [9.852, 7.031, 19.425], [8.39, 3.846, 17.862], [4.686, 0.206, 21.566], [4.39, 7.124, 19.435], [1.977, 5.42, 17.967], [8.689, 0.206, 23.149], [7.546, 5.454, 23.576], [1.751, 2.098, 17.666], [9.988, 1.954, 23.519], [4.736, 5.455, 23.525], [1.964, 7.203, 21.758], [6.1, 1.956, 22.05], [5.688, 0.402, 17.881], [3.163, 3.71, 17.701], [3.438, 7.202, 23.15], [3.436, 3.703, 23.149], [9.925, 0.342, 19.407], [9.933, 7.202, 21.559], [4.736, 8.953, 23.522], [2.306, 5.255, 15.838], [2.293, 5.453, 23.571], [5.844, 3.733, 17.948], [5.827, 1.973, 19.93], [8.692, 7.204, 23.15], [7.546, 8.96, 23.576], [0.813, 0.223, 17.946], [4.416, 3.604, 19.379], [3.315, 5.33, 19.63], [4.685, 7.204, 21.566], [9.988, 5.451, 23.515], [4.685, 3.704, 21.567], [1.965, 3.705, 21.754], [9.988, 8.949, 23.518], [0.481, 3.798, 17.751], [3.285, 1.724, 19.19], [3.378, 9.079, 19.456], [0.62, 2.052, 19.83], [6.892, 8.922, 17.994], [0.646, 5.404, 19.865], [7.214, 7.207, 21.766], [7.172, 2.032, 18.068], [7.108, 5.534, 18.304], [3.124, 7.052, 17.874], [0.252, 8.913, 19.846], [6.302, 9.078, 16.125], [8.587, 5.426, 19.747], [5.048, 2.476, 15.383], [6.788, 10.476, 11.499], [4.565, 4.647, 15.645], [5.545, 4.513, 13.793], [2.827, 1.232, 16.266], [4.744, 0.44, 15.9], [0.977, 6.076, 14.464], [9.449, 3.373, 16.028], [1.795, 8.754, 18.071], [9.173, 6.2, 11.496], [0.407, 1.925, 15.891], [0.539, 6.998, 17.823], [7.75, 1.998, 16.142], [6.706, 2.601, 14.103], [5.763, 7.113, 18.021], [5.549, 8.391, 12.314], [6.632, 5.25, 12.132], [1.912, 7.952, 14.19], [8.314, 10.331, 18.321], [1.403, 0.288, 14.964]]}, "notes_on_the_results": {"known_limit": "Where our DFT code holds a lanthanide's 4f shell in the core, it uses pslibrary's PAW files with an added f projector. That projector was set by agreement with VASP, so a repeat in VASP isn't wholly independent. "}, "run_times": ["melt and quench of 2 cells with the learned potential PET-MAD, 64 runs (164 atoms): 3,390 to 8,119 s each on 4 vCPUs (AMD EPYC).", "r²SCAN relaxation in our DFT code, 128 runs (164 atoms): 139 to 1,400 s each on 16 vCPUs (AMD EPYC, Intel Xeon).", "HSE06 single point in our DFT code, 4 runs (164 atoms): 642 to 1,086 s each on 16 vCPUs (AMD EPYC, Intel Xeon)."]}